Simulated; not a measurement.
{"material": "amorphous Si₀.₈Sr₀.₂O₁.₈ on GaN", "family": "amorphous insulators on GaN and silicon carbide", "design": {"channel": "GaN", "host": "Si", "guest": "Sr", "share": 0.2, "nitrogen": 0}, "what": "one periodic stack of amorphous Si₀.₈Sr₀.₂O₁.₈ and GaN(0001), with two interfaces", "formula": "Ga120Sr8H18N120O81Si32", "method": "Quenched from the melt with the learned potential PET-MAD, and partly relaxed in r²SCAN with the channel's inner planes held. The barriers use this stack's line-up, HSE06 edges for the channel, and dielectric-dependent PBE0 edges for the vibrating glass. The channel is two mirrored halves, whose backs are capped with hydrogen and face each other across a gap.", "check_against_measurements": {"summary": "Barriers for holes were compared with 18 photoemission values from three groups, mostly of simple oxides on GaN. A change of insulator within one group's values was 0.63 eV off, against 1.03 eV for predicting no change, but among the metal oxides alone it was hardly better than predicting no change. Barriers for electrons failed the same check (1.6 eV off, no better than no change), and oxynitrides, the interface's own dipole and the other properties are unchecked.", "properties": {"barrier for holes": {"bar": "missed, with an error in a change of 0.63 eV, where 0.5 was allowed and predicting no change gives 1.03", "least_change_taken_as_resolved": "0.65 eV"}}, "failed": {"barrier for electrons": "an error in a change of 1.63 eV, against a bar of 0.50 and 1.60 for predicting no change"}}, "known_limit": "Against 12 measured cases on GaN and SiC, ten of this method's conduction edges were within about 0.8 eV, as often high as low. MgO's was about 3 eV too low, and that of an oxide of Al and Ti 1.5 eV too high. So a change in the barrier for electrons between insulators was no better than predicting none.", "caveats": ["By our own rule, a cell is partly crystallised if its cations' strongest Bragg peak is over half a perfect crystal's. Glassy ones have 0.15 to 0.4 of it, and some lie between.", "The hybrid's gaps of these glasses can miss those of real films by about 2 eV either way. Silica's is 9.9 eV against a measured 8.9 (Afanas'ev and Stesmans, 2000), and MgO's barriers on GaN are 2.3 eV for holes and 0.1 for electrons, against a measured 1.2 and 2.8 (Supardan and colleagues, 2019)."], "against_photoemission": "This very pair wasn't compared. In the check's SiO₂ on GaN, the barrier for holes is within 0.1 eV of the median of 2 series of measurements (whose values span 1.2 eV). This design may miss by another amount.", "quench_ps": 13.8, "partly_crystallised": false, "strongest_bragg_peak_of_the_cations": 0.181, "barriers_ev": {"electrons": 2.513, "holes": 2.528}, "r2scan_gap_at_one_k_point_ev": 2.403, "largest_force_left_ev_angstrom": 0.07, "structure_from_learned_potential": {"lattice_angstrom": [[9.567, 5.524, 0.0], [-9.567, 5.524, 0.0], [0.0, 0.0, 48.282]], "sites_fractional": [["Ga", 0.9993, 0.5002, 0.5841], ["Ga", 0.1687, 0.8306, 0.5802], ["Ga", 0.0057, 0.9984, 0.579], ["Ga", 0.1628, 0.334, 0.5799], ["Ga", 0.337, 0.6685, 0.5792], ["Ga", 0.3361, 0.1664, 0.5812], ["Ga", 0.4891, 0.4912, 0.582], ["Ga", 0.6758, 0.839, 0.5827], ["Ga", 0.5014, 0.9979, 0.5787], ["Ga", 0.6681, 0.3306, 0.5809], ["Ga", 0.8277, 0.6621, 0.5851], ["Ga", 0.8368, 0.1648, 0.5784], ["N", 0.1661, 0.6632, 0.5678], ["N", 0.3347, 0.9984, 0.5673], ["N", 0.172, 0.1691, 0.5677], ["N", 0.3315, 0.5003, 0.5669], ["N", 0.5092, 0.837, 0.5673], ["N", 0.5021, 0.3331, 0.5679], ["N", 0.6603, 0.6633, 0.5702], ["N", 0.8379, 0.9982, 0.5661], ["N", 0.6675, 0.1631, 0.5671], ["N", 0.8317, 0.4991, 0.5689], ["N", 0.9995, 0.8269, 0.5685], ["N", 0.998, 0.3359, 0.5672], ["Ga", 0.1657, 0.6652, 0.5276], ["Ga", 0.3331, 0.9998, 0.527], ["Ga", 0.1677, 0.1673, 0.5273], ["Ga", 0.3336, 0.5002, 0.527], ["Ga", 0.5022, 0.8339, 0.527], ["Ga", 0.5006, 0.3338, 0.5276], ["Ga", 0.666, 0.6662, 0.5288], ["Ga", 0.8332, 0.999, 0.5266], ["Ga", 0.6669, 0.1666, 0.5268], ["Ga", 0.8337, 0.5006, 0.5285], ["Ga", 0.9991, 0.8312, 0.5278], ["Ga", 0.0001, 0.335, 0.5273], ["N", 0.0, 0.5, 0.5141], ["N", 0.1667, 0.8333, 0.5141], ["N", 0.0, 0.0, 0.5141], ["N", 0.1667, 0.3333, 0.5141], ["N", 0.3333, 0.6667, 0.5141], ["N", 0.3333, 0.1667, 0.5141], ["N", 0.5, 0.5, 0.5141], ["N", 0.6667, 0.8333, 0.5141], ["N", 0.5, 0.0, 0.5141], ["N", 0.6667, 0.3333, 0.5141], ["N", 0.8333, 0.6667, 0.5141], ["N", 0.8333, 0.1667, 0.5141], ["Ga", 0.0, 0.5, 0.4735], ["Ga", 0.1667, 0.8333, 0.4735], ["Ga", 0.0, 0.0, 0.4735], ["Ga", 0.1667, 0.3333, 0.4735], ["Ga", 0.3333, 0.6667, 0.4735], ["Ga", 0.3333, 0.1667, 0.4735], ["Ga", 0.5, 0.5, 0.4735], ["Ga", 0.6667, 0.8333, 0.4735], ["Ga", 0.5, 0.0, 0.4735], ["Ga", 0.6667, 0.3333, 0.4735], ["Ga", 0.8333, 0.6667, 0.4735], ["Ga", 0.8333, 0.1667, 0.4735], ["N", 0.1667, 0.6667, 0.4603], ["N", 0.3333, 1.0, 0.4603], ["N", 0.1667, 0.1667, 0.4603], ["N", 0.3333, 0.5, 0.4603], ["N", 0.5, 0.8333, 0.4603], ["N", 0.5, 0.3333, 0.4603], ["N", 0.6667, 0.6667, 0.4603], ["N", 0.8333, 1.0, 0.4603], ["N", 0.6667, 0.1667, 0.4603], ["N", 0.8333, 0.5, 0.4603], ["N", 0.0, 0.8333, 0.4603], ["N", 1.0, 0.3333, 0.4603], ["Ga", 0.1667, 0.6667, 0.4197], ["Ga", 0.3333, 1.0, 0.4197], ["Ga", 0.1667, 0.1667, 0.4197], ["Ga", 0.3333, 0.5, 0.4197], ["Ga", 0.5, 0.8333, 0.4197], ["Ga", 0.5, 0.3333, 0.4197], ["Ga", 0.6667, 0.6667, 0.4197], ["Ga", 0.8333, 1.0, 0.4197], ["Ga", 0.6667, 0.1667, 0.4197], ["Ga", 0.8333, 0.5, 0.4197], ["Ga", 0.0, 0.8333, 0.4197], ["Ga", 1.0, 0.3333, 0.4197], ["N", 0.0, 0.5, 0.4065], ["N", 0.1667, 0.8333, 0.4065], ["N", 0.0, 0.0, 0.4065], ["N", 0.1667, 0.3333, 0.4065], ["N", 0.3333, 0.6667, 0.4065], ["N", 0.3333, 0.1667, 0.4065], ["N", 0.5, 0.5, 0.4065], ["N", 0.6667, 0.8333, 0.4065], ["N", 0.5, 0.0, 0.4065], ["N", 0.6667, 0.3333, 0.4065], ["N", 0.8333, 0.6667, 0.4065], ["N", 0.8333, 0.1667, 0.4065], ["Ga", 0.0, 0.5, 0.366], ["Ga", 0.1667, 0.8333, 0.366], ["Ga", 0.0, 0.0, 0.366], ["Ga", 0.1667, 0.3333, 0.366], ["Ga", 0.3333, 0.6667, 0.366], ["Ga", 0.3333, 0.1667, 0.366], ["Ga", 0.5, 0.5, 0.366], ["Ga", 0.6667, 0.8333, 0.366], ["Ga", 0.5, 0.0, 0.366], ["Ga", 0.6667, 0.3333, 0.366], ["Ga", 0.8333, 0.6667, 0.366], ["Ga", 0.8333, 0.1667, 0.366], ["N", 0.1667, 0.6667, 0.3527], ["N", 0.3333, 1.0, 0.3527], ["N", 0.1667, 0.1667, 0.3527], ["N", 0.3333, 0.5, 0.3527], ["N", 0.5, 0.8333, 0.3527], ["N", 0.5, 0.3333, 0.3527], ["N", 0.6667, 0.6667, 0.3527], ["N", 0.8333, 1.0, 0.3527], ["N", 0.6667, 0.1667, 0.3527], ["N", 0.8333, 0.5, 0.3527], ["N", 0.0, 0.8333, 0.3527], ["N", 1.0, 0.3333, 0.3527], ["H", 0.3333, 1.0, 0.3316], ["H", 0.1667, 0.1667, 0.3316], ["H", 0.3333, 0.5, 0.3316], ["H", 0.5, 0.8333, 0.3316], ["H", 0.6667, 0.6667, 0.3316], ["H", 0.6667, 0.1667, 0.3316], ["H", 0.8333, 0.5, 0.3316], ["H", 0.0, 0.8333, 0.3316], ["H", 1.0, 0.3333, 0.3316], ["Ga", 0.0013, 0.5006, 0.9992], ["Ga", 0.1701, 0.8299, 0.0016], ["Ga", 0.9936, 0.9945, 0.0001], ["Ga", 0.1552, 0.326, 0.9951], ["Ga", 0.3464, 0.6684, 0.0026], ["Ga", 0.3262, 0.1634, 0.0011], ["Ga", 0.4981, 0.4964, 0.9978], ["Ga", 0.6595, 0.8395, 0.9981], ["Ga", 0.4987, 0.0061, 0.0013], ["Ga", 0.6691, 0.3401, 0.0004], ["Ga", 0.8379, 0.6701, 0.9992], ["Ga", 0.8187, 0.1487, 0.0018], ["N", 0.1712, 0.6606, 0.0138], ["N", 0.3322, 0.0001, 0.0143], ["N", 0.1595, 0.1652, 0.0123], ["N", 0.3282, 0.4911, 0.0117], ["N", 0.4991, 0.8425, 0.0152], ["N", 0.4972, 0.3305, 0.0134], ["N", 0.6657, 0.6685, 0.0108], ["N", 0.8301, 0.9935, 0.0155], ["N", 0.6646, 0.1718, 0.0134], ["N", 0.8375, 0.5043, 0.0132], ["N", 0.0051, 0.8337, 0.0137], ["N", 0.9889, 0.3256, 0.0111], ["Ga", 0.1672, 0.6656, 0.054], ["Ga", 0.3334, 0.0001, 0.0543], ["Ga", 0.1651, 0.1668, 0.053], ["Ga", 0.3323, 0.4971, 0.0529], ["Ga", 0.5008, 0.8349, 0.0547], ["Ga", 0.4997, 0.3332, 0.0535], ["Ga", 0.6665, 0.6672, 0.0523], ["Ga", 0.8329, 0.9987, 0.0546], ["Ga", 0.6665, 0.1677, 0.054], ["Ga", 0.8344, 0.5011, 0.0535], ["Ga", 0.0005, 0.8336, 0.0537], ["Ga", 0.9993, 0.3325, 0.0526], ["N", 0.0, 0.5, 0.067], ["N", 0.1667, 0.8333, 0.067], ["N", 0.0, 0.0, 0.067], ["N", 0.1667, 0.3333, 0.067], ["N", 0.3333, 0.6667, 0.067], ["N", 0.3333, 0.1667, 0.067], ["N", 0.5, 0.5, 0.067], ["N", 0.6667, 0.8333, 0.067], ["N", 0.5, 0.0, 0.067], ["N", 0.6667, 0.3333, 0.067], ["N", 0.8333, 0.6667, 0.067], ["N", 0.8333, 0.1667, 0.067], ["Ga", 0.0, 0.5, 0.1076], ["Ga", 0.1667, 0.8333, 0.1076], ["Ga", 0.0, 0.0, 0.1076], ["Ga", 0.1667, 0.3333, 0.1076], ["Ga", 0.3333, 0.6667, 0.1076], ["Ga", 0.3333, 0.1667, 0.1076], ["Ga", 0.5, 0.5, 0.1076], ["Ga", 0.6667, 0.8333, 0.1076], ["Ga", 0.5, 0.0, 0.1076], ["Ga", 0.6667, 0.3333, 0.1076], ["Ga", 0.8333, 0.6667, 0.1076], ["Ga", 0.8333, 0.1667, 0.1076], ["N", 0.1667, 0.6667, 0.1208], ["N", 0.3333, 1.0, 0.1208], ["N", 0.1667, 0.1667, 0.1208], ["N", 0.3333, 0.5, 0.1208], ["N", 0.5, 0.8333, 0.1208], ["N", 0.5, 0.3333, 0.1208], ["N", 0.6667, 0.6667, 0.1208], ["N", 0.8333, 1.0, 0.1208], ["N", 0.6667, 0.1667, 0.1208], ["N", 0.8333, 0.5, 0.1208], ["N", 0.0, 0.8333, 0.1208], ["N", 1.0, 0.3333, 0.1208], ["Ga", 0.1667, 0.6667, 0.1614], ["Ga", 0.3333, 1.0, 0.1614], ["Ga", 0.1667, 0.1667, 0.1614], ["Ga", 0.3333, 0.5, 0.1614], ["Ga", 0.5, 0.8333, 0.1614], ["Ga", 0.5, 0.3333, 0.1614], ["Ga", 0.6667, 0.6667, 0.1614], ["Ga", 0.8333, 1.0, 0.1614], ["Ga", 0.6667, 0.1667, 0.1614], ["Ga", 0.8333, 0.5, 0.1614], ["Ga", 0.0, 0.8333, 0.1614], ["Ga", 1.0, 0.3333, 0.1614], ["N", 0.0, 0.5, 0.1746], ["N", 0.1667, 0.8333, 0.1746], ["N", 0.0, 0.0, 0.1746], ["N", 0.1667, 0.3333, 0.1746], ["N", 0.3333, 0.6667, 0.1746], ["N", 0.3333, 0.1667, 0.1746], ["N", 0.5, 0.5, 0.1746], ["N", 0.6667, 0.8333, 0.1746], ["N", 0.5, 0.0, 0.1746], ["N", 0.6667, 0.3333, 0.1746], ["N", 0.8333, 0.6667, 0.1746], ["N", 0.8333, 0.1667, 0.1746], ["Ga", 0.0, 0.5, 0.2152], ["Ga", 0.1667, 0.8333, 0.2152], ["Ga", 0.0, 0.0, 0.2152], ["Ga", 0.1667, 0.3333, 0.2152], ["Ga", 0.3333, 0.6667, 0.2152], ["Ga", 0.3333, 0.1667, 0.2152], ["Ga", 0.5, 0.5, 0.2152], ["Ga", 0.6667, 0.8333, 0.2152], ["Ga", 0.5, 0.0, 0.2152], ["Ga", 0.6667, 0.3333, 0.2152], ["Ga", 0.8333, 0.6667, 0.2152], ["Ga", 0.8333, 0.1667, 0.2152], ["N", 0.1667, 0.6667, 0.2284], ["N", 0.3333, 1.0, 0.2284], ["N", 0.1667, 0.1667, 0.2284], ["N", 0.3333, 0.5, 0.2284], ["N", 0.5, 0.8333, 0.2284], ["N", 0.5, 0.3333, 0.2284], ["N", 0.6667, 0.6667, 0.2284], ["N", 0.8333, 1.0, 0.2284], ["N", 0.6667, 0.1667, 0.2284], ["N", 0.8333, 0.5, 0.2284], ["N", 0.0, 0.8333, 0.2284], ["N", 1.0, 0.3333, 0.2284], ["H", 0.3333, 1.0, 0.2496], ["H", 0.1667, 0.1667, 0.2496], ["H", 0.3333, 0.5, 0.2496], ["H", 0.5, 0.8333, 0.2496], ["H", 0.6667, 0.6667, 0.2496], ["H", 0.6667, 0.1667, 0.2496], ["H", 0.8333, 0.5, 0.2496], ["H", 0.0, 0.8333, 0.2496], ["H", 1.0, 0.3333, 0.2496], ["O", 0.2008, 0.8304, 0.6186], ["Si", 0.3361, 0.8258, 0.6309], ["O", 0.0798, 0.6896, 0.7603], ["O", 0.6507, 0.504, 0.9178], ["O", 0.067, 0.2995, 0.6895], ["O", 0.5882, 0.6098, 0.7843], ["O", 0.8033, 0.8085, 0.815], ["O", 0.5374, 0.4429, 0.672], ["O", 0.2239, 0.0915, 0.8366], ["O", 0.378, 0.7241, 0.6154], ["O", 0.6483, 0.2695, 0.6176], ["O", 0.7035, 0.534, 0.8225], ["O", 0.0076, 0.8789, 0.741], ["Si", 0.3868, 0.0907, 0.9425], ["O", 0.2738, 0.0455, 0.7318], ["Si", 0.6445, 0.6425, 0.9078], ["O", 0.476, 0.3149, 0.8557], ["O", 0.472, 0.9924, 0.6244], ["Si", 0.1226, 0.0369, 0.7303], ["O", 0.4295, 0.4481, 0.619], ["O", 0.4778, 0.2442, 0.9277], ["Sr", 0.2835, 0.3366, 0.9233], ["O", 0.957, 0.9525, 0.859], ["O", 0.1265, 0.3135, 0.9581], ["Si", 0.2857, 0.393, 0.6373], ["Si", 0.1785, 0.3149, 0.7606], ["Si", 0.5749, 0.3332, 0.6819], ["O", 0.3479, 0.4091, 0.7602], ["O", 0.3133, 0.5244, 0.6566], ["O", 0.6889, 0.3681, 0.9626], ["O", 0.5832, 0.3993, 0.7599], ["Si", 0.8954, 0.8262, 0.9448], ["Si", 0.2542, 0.7054, 0.8269], ["O", 0.4912, 0.7063, 0.9719], ["Si", 0.3068, 0.2397, 0.8541], ["O", 0.8747, 0.6917, 0.962], ["O", 0.0924, 0.068, 0.6988], ["Sr", 0.6082, 0.6532, 0.6482], ["O", 0.8814, 0.6176, 0.7239], ["Si", 0.8454, 0.4626, 0.7137], ["O", 0.8496, 0.2329, 0.7972], ["Si", 0.4861, 0.4443, 0.7771], ["O", 0.9842, 0.5057, 0.6214], ["Si", 0.9552, 0.7195, 0.7509], ["O", 0.3463, 0.8476, 0.7434], ["O", 0.1266, 0.1567, 0.75], ["Sr", 0.5166, 0.7859, 0.8692], ["Si", 0.1553, 0.6737, 0.9468], ["O", 0.2839, 0.6446, 0.9394], ["Si", 0.1145, 0.4356, 0.7093], ["O", 0.2667, 0.5858, 0.8466], ["Si", 0.1442, 0.8622, 0.9094], ["O", 0.1553, 0.353, 0.6171], ["O", 0.9181, 0.9509, 0.9652], ["Si", 0.36, 0.9989, 0.7518], ["O", 0.0273, 0.3412, 0.8376], ["O", 0.5192, 0.1284, 0.7565], ["O", 0.849, 0.6659, 0.7773], ["O", 0.5147, 0.7515, 0.68], ["Si", 0.4986, 0.1573, 0.6311], ["O", 0.2518, 0.5816, 0.7029], ["O", 0.1101, 0.7042, 0.9165], ["O", 0.5281, 0.1893, 0.664], ["Si", 0.9827, 0.2357, 0.81], ["Si", 0.6265, 0.0253, 0.9436], ["O", 0.1171, 0.3888, 0.7406], ["Si", 0.7361, 0.6608, 0.8005], ["O", 0.0969, 0.67, 0.8273], ["O", 0.4964, 0.0478, 0.9586], ["O", 0.3664, 0.1581, 0.6183], ["O", 0.7546, 0.415, 0.6849], ["O", 0.6452, 0.2804, 0.822], ["Si", 0.0828, 0.1715, 0.6757], ["O", 0.6454, 0.6693, 0.876], ["O", 0.4868, 0.4383, 0.961], ["Sr", 0.8983, 0.4682, 0.811], ["O", 0.3033, 0.977, 0.9186], ["Si", 0.4518, 0.7114, 0.9399], ["O", 0.2108, 0.8113, 0.9655], ["O", 0.5225, 0.2682, 0.7128], ["O", 0.7312, 0.1465, 0.9248], ["O", 0.2239, 0.2507, 0.6574], ["Sr", 0.6009, 0.0522, 0.8121], ["Si", 0.5945, 0.2833, 0.7421], ["Sr", 0.9991, 0.6913, 0.6476], ["O", 0.2154, 0.1547, 0.8827], ["O", 0.0323, 0.5318, 0.9608], ["O", 0.7548, 0.7771, 0.9262], ["Si", 0.5859, 0.3942, 0.9434], ["O", 0.1374, 0.8827, 0.8764], ["Si", 0.8741, 0.0211, 0.6283], ["O", 0.986, 0.4662, 0.7039], ["Sr", 0.9619, 0.3374, 0.9265], ["O", 0.0299, 0.8901, 0.924], ["O", 0.7161, 0.9558, 0.8428], ["Sr", 0.8669, 0.3113, 0.649], ["Si", 0.1704, 0.4224, 0.8569], ["O", 0.2911, 0.762, 0.6622], ["O", 0.7623, 0.3466, 0.7376], ["O", 0.0004, 0.0035, 0.6166], ["Si", 0.3537, 0.6615, 0.6762], ["O", 0.2686, 0.3578, 0.8475], ["O", 0.5348, 0.8718, 0.9279], ["Si", 0.1208, 0.0069, 0.8631], ["O", 0.2825, 0.9347, 0.7818], ["O", 0.3938, 0.8474, 0.8354], ["Si", 0.5714, 0.3685, 0.8273], ["O", 0.6939, 0.0061, 0.9726], ["O", 0.2903, 0.1126, 0.9642], ["Si", 0.8511, 0.9477, 0.8344], ["O", 0.138, 0.4002, 0.8894], ["O", 0.9582, 0.0814, 0.8157], ["O", 0.929, 0.0783, 0.6604], ["O", 0.7238, 0.8805, 0.6212], ["O", 0.1242, 0.3134, 0.7911], ["O", 0.4505, 0.3541, 0.8053], ["O", 0.2813, 0.6875, 0.792], ["Si", 0.2423, 0.7737, 0.771], ["O", 0.4846, 0.6174, 0.9185], ["O", 0.8113, 0.6611, 0.6221], ["O", 0.8522, 0.147, 0.616]]}, "structure_after_r2scan": {"lattice_angstrom": [[9.567, 5.524, 0.0], [-9.567, 5.524, 0.0], [0.0, 0.0, 48.282]], "sites_fractional": [["Ga", 0.9992, 0.4997, 0.5842], ["Ga", 0.1692, 0.8311, 0.5802], ["Ga", 0.0056, 0.9994, 0.5794], ["Ga", 0.1632, 0.3343, 0.5802], ["Ga", 0.3374, 0.6692, 0.5793], ["Ga", 0.3361, 0.1664, 0.5814], ["Ga", 0.4886, 0.4911, 0.5823], ["Ga", 0.6754, 0.8392, 0.5828], ["Ga", 0.502, 0.9988, 0.5787], ["Ga", 0.668, 0.3313, 0.5809], ["Ga", 0.8283, 0.6627, 0.5852], ["Ga", 0.8364, 0.1651, 0.5786], ["N", 0.1665, 0.6635, 0.5678], ["N", 0.3352, 0.999, 0.5674], ["N", 0.1722, 0.1693, 0.5679], ["N", 0.3316, 0.5008, 0.5671], ["N", 0.5095, 0.8377, 0.5673], ["N", 0.5019, 0.3334, 0.5681], ["N", 0.6603, 0.6635, 0.5705], ["N", 0.8376, 0.9987, 0.5663], ["N", 0.6678, 0.1641, 0.5672], ["N", 0.8321, 0.4995, 0.569], ["N", 0.0002, 0.8282, 0.5687], ["N", 0.9982, 0.3355, 0.5673], ["Ga", 0.1656, 0.6652, 0.5276], ["Ga", 0.3331, 1.0, 0.527], ["Ga", 0.1677, 0.1674, 0.5274], ["Ga", 0.3335, 0.5001, 0.5271], ["Ga", 0.5022, 0.8341, 0.527], ["Ga", 0.5005, 0.3339, 0.5277], ["Ga", 0.6659, 0.6662, 0.5289], ["Ga", 0.8332, 0.9992, 0.5267], ["Ga", 0.667, 0.1668, 0.5268], ["Ga", 0.8338, 0.5007, 0.5285], ["Ga", 0.9992, 0.8315, 0.5279], ["Ga", 0.0002, 0.335, 0.5274], ["N", 0.0, 0.5, 0.5141], ["N", 0.1667, 0.8333, 0.5141], ["N", 0.0, 0.0, 0.5141], ["N", 0.1667, 0.3333, 0.5141], ["N", 0.3333, 0.6667, 0.5141], ["N", 0.3333, 0.1667, 0.5141], ["N", 0.5, 0.5, 0.5141], ["N", 0.6667, 0.8333, 0.5141], ["N", 0.5, 0.0, 0.5141], ["N", 0.6667, 0.3333, 0.5141], ["N", 0.8333, 0.6667, 0.5141], ["N", 0.8333, 0.1667, 0.5141], ["Ga", 0.0, 0.5, 0.4735], ["Ga", 0.1667, 0.8333, 0.4735], ["Ga", 0.0, 0.0, 0.4735], ["Ga", 0.1667, 0.3333, 0.4735], ["Ga", 0.3333, 0.6667, 0.4735], ["Ga", 0.3333, 0.1667, 0.4735], ["Ga", 0.5, 0.5, 0.4735], ["Ga", 0.6667, 0.8333, 0.4735], ["Ga", 0.5, 0.0, 0.4735], ["Ga", 0.6667, 0.3333, 0.4735], ["Ga", 0.8333, 0.6667, 0.4735], ["Ga", 0.8333, 0.1667, 0.4735], ["N", 0.1667, 0.6667, 0.4603], ["N", 0.3333, 1.0, 0.4603], ["N", 0.1667, 0.1667, 0.4603], ["N", 0.3333, 0.5, 0.4603], ["N", 0.5, 0.8333, 0.4603], ["N", 0.5, 0.3333, 0.4603], ["N", 0.6667, 0.6667, 0.4603], ["N", 0.8333, 1.0, 0.4603], ["N", 0.6667, 0.1667, 0.4603], ["N", 0.8333, 0.5, 0.4603], ["N", 0.0, 0.8333, 0.4603], ["N", 1.0, 0.3333, 0.4603], ["Ga", 0.1667, 0.6667, 0.4197], ["Ga", 0.3333, 1.0, 0.4197], ["Ga", 0.1667, 0.1667, 0.4197], ["Ga", 0.3333, 0.5, 0.4197], ["Ga", 0.5, 0.8333, 0.4197], ["Ga", 0.5, 0.3333, 0.4197], ["Ga", 0.6667, 0.6667, 0.4197], ["Ga", 0.8333, 1.0, 0.4197], ["Ga", 0.6667, 0.1667, 0.4197], ["Ga", 0.8333, 0.5, 0.4197], ["Ga", 0.0, 0.8333, 0.4197], ["Ga", 1.0, 0.3333, 0.4197], ["N", 0.0, 0.5, 0.4065], ["N", 0.1667, 0.8333, 0.4065], ["N", 0.0, 0.0, 0.4065], ["N", 0.1667, 0.3333, 0.4065], ["N", 0.3333, 0.6667, 0.4065], ["N", 0.3333, 0.1667, 0.4065], ["N", 0.5, 0.5, 0.4065], ["N", 0.6667, 0.8333, 0.4065], ["N", 0.5, 0.0, 0.4065], ["N", 0.6667, 0.3333, 0.4065], ["N", 0.8333, 0.6667, 0.4065], ["N", 0.8333, 0.1667, 0.4065], ["Ga", 0.0, 0.5, 0.366], ["Ga", 0.1667, 0.8333, 0.366], ["Ga", 0.0, 0.0, 0.366], ["Ga", 0.1667, 0.3333, 0.366], ["Ga", 0.3333, 0.6667, 0.366], ["Ga", 0.3333, 0.1667, 0.366], ["Ga", 0.5, 0.5, 0.366], ["Ga", 0.6667, 0.8333, 0.366], ["Ga", 0.5, 0.0, 0.366], ["Ga", 0.6667, 0.3333, 0.366], ["Ga", 0.8333, 0.6667, 0.366], ["Ga", 0.8333, 0.1667, 0.366], ["N", 0.1667, 0.6667, 0.3527], ["N", 0.3333, 1.0, 0.3527], ["N", 0.1667, 0.1667, 0.3527], ["N", 0.3333, 0.5, 0.3527], ["N", 0.5, 0.8333, 0.3527], ["N", 0.5, 0.3333, 0.3527], ["N", 0.6667, 0.6667, 0.3527], ["N", 0.8333, 1.0, 0.3527], ["N", 0.6667, 0.1667, 0.3527], ["N", 0.8333, 0.5, 0.3527], ["N", 0.0, 0.8333, 0.3527], ["N", 1.0, 0.3333, 0.3527], ["H", 0.3333, 1.0, 0.3316], ["H", 0.1667, 0.1667, 0.3316], ["H", 0.3333, 0.5, 0.3316], ["H", 0.5, 0.8333, 0.3316], ["H", 0.6667, 0.6667, 0.3316], ["H", 0.6667, 0.1667, 0.3316], ["H", 0.8333, 0.5, 0.3316], ["H", 0.0, 0.8333, 0.3316], ["H", 1.0, 0.3333, 0.3316], ["Ga", 0.002, 0.5026, 0.999], ["Ga", 0.1703, 0.8318, 0.0017], ["Ga", 0.9941, 0.9958, 0.0001], ["Ga", 0.1559, 0.3277, 0.9955], ["Ga", 0.3469, 0.6696, 0.0027], ["Ga", 0.3268, 0.1654, 0.0011], ["Ga", 0.4994, 0.4984, 0.998], ["Ga", 0.6598, 0.8395, 0.9985], ["Ga", 0.4994, 0.0083, 0.0015], ["Ga", 0.6699, 0.342, 0.0004], ["Ga", 0.838, 0.6715, 0.9994], ["Ga", 0.8189, 0.15, 0.0017], ["N", 0.1723, 0.6626, 0.0136], ["N", 0.3326, 0.0017, 0.0142], ["N", 0.1601, 0.1664, 0.0124], ["N", 0.3294, 0.4932, 0.0117], ["N", 0.4995, 0.844, 0.0151], ["N", 0.4981, 0.3321, 0.0133], ["N", 0.6664, 0.6691, 0.0114], ["N", 0.8303, 0.9946, 0.0153], ["N", 0.6652, 0.1734, 0.0135], ["N", 0.8385, 0.5058, 0.0132], ["N", 0.0053, 0.8349, 0.0137], ["N", 0.9892, 0.3275, 0.011], ["Ga", 0.1671, 0.6657, 0.0539], ["Ga", 0.3334, 0.0003, 0.0543], ["Ga", 0.1651, 0.1669, 0.053], ["Ga", 0.3325, 0.4974, 0.0529], ["Ga", 0.5008, 0.8352, 0.0548], ["Ga", 0.4998, 0.3333, 0.0535], ["Ga", 0.6667, 0.6671, 0.0526], ["Ga", 0.833, 0.9988, 0.0546], ["Ga", 0.6666, 0.168, 0.0541], ["Ga", 0.8345, 0.5013, 0.0535], ["Ga", 0.0004, 0.8337, 0.0538], ["Ga", 0.9991, 0.3327, 0.0526], ["N", 0.0, 0.5, 0.067], ["N", 0.1667, 0.8333, 0.067], ["N", 0.0, 0.0, 0.067], ["N", 0.1667, 0.3333, 0.067], ["N", 0.3333, 0.6667, 0.067], ["N", 0.3333, 0.1667, 0.067], ["N", 0.5, 0.5, 0.067], ["N", 0.6667, 0.8333, 0.067], ["N", 0.5, 0.0, 0.067], ["N", 0.6667, 0.3333, 0.067], ["N", 0.8333, 0.6667, 0.067], ["N", 0.8333, 0.1667, 0.067], ["Ga", 0.0, 0.5, 0.1076], ["Ga", 0.1667, 0.8333, 0.1076], ["Ga", 0.0, 0.0, 0.1076], ["Ga", 0.1667, 0.3333, 0.1076], ["Ga", 0.3333, 0.6667, 0.1076], ["Ga", 0.3333, 0.1667, 0.1076], ["Ga", 0.5, 0.5, 0.1076], ["Ga", 0.6667, 0.8333, 0.1076], ["Ga", 0.5, 0.0, 0.1076], ["Ga", 0.6667, 0.3333, 0.1076], ["Ga", 0.8333, 0.6667, 0.1076], ["Ga", 0.8333, 0.1667, 0.1076], ["N", 0.1667, 0.6667, 0.1208], ["N", 0.3333, 1.0, 0.1208], ["N", 0.1667, 0.1667, 0.1208], ["N", 0.3333, 0.5, 0.1208], ["N", 0.5, 0.8333, 0.1208], ["N", 0.5, 0.3333, 0.1208], ["N", 0.6667, 0.6667, 0.1208], ["N", 0.8333, 1.0, 0.1208], ["N", 0.6667, 0.1667, 0.1208], ["N", 0.8333, 0.5, 0.1208], ["N", 0.0, 0.8333, 0.1208], ["N", 1.0, 0.3333, 0.1208], ["Ga", 0.1667, 0.6667, 0.1614], ["Ga", 0.3333, 1.0, 0.1614], ["Ga", 0.1667, 0.1667, 0.1614], ["Ga", 0.3333, 0.5, 0.1614], ["Ga", 0.5, 0.8333, 0.1614], ["Ga", 0.5, 0.3333, 0.1614], ["Ga", 0.6667, 0.6667, 0.1614], ["Ga", 0.8333, 1.0, 0.1614], ["Ga", 0.6667, 0.1667, 0.1614], ["Ga", 0.8333, 0.5, 0.1614], ["Ga", 0.0, 0.8333, 0.1614], ["Ga", 1.0, 0.3333, 0.1614], ["N", 0.0, 0.5, 0.1746], ["N", 0.1667, 0.8333, 0.1746], ["N", 0.0, 0.0, 0.1746], ["N", 0.1667, 0.3333, 0.1746], ["N", 0.3333, 0.6667, 0.1746], ["N", 0.3333, 0.1667, 0.1746], ["N", 0.5, 0.5, 0.1746], ["N", 0.6667, 0.8333, 0.1746], ["N", 0.5, 0.0, 0.1746], ["N", 0.6667, 0.3333, 0.1746], ["N", 0.8333, 0.6667, 0.1746], ["N", 0.8333, 0.1667, 0.1746], ["Ga", 0.0, 0.5, 0.2152], ["Ga", 0.1667, 0.8333, 0.2152], ["Ga", 0.0, 0.0, 0.2152], ["Ga", 0.1667, 0.3333, 0.2152], ["Ga", 0.3333, 0.6667, 0.2152], ["Ga", 0.3333, 0.1667, 0.2152], ["Ga", 0.5, 0.5, 0.2152], ["Ga", 0.6667, 0.8333, 0.2152], ["Ga", 0.5, 0.0, 0.2152], ["Ga", 0.6667, 0.3333, 0.2152], ["Ga", 0.8333, 0.6667, 0.2152], ["Ga", 0.8333, 0.1667, 0.2152], ["N", 0.1667, 0.6667, 0.2284], ["N", 0.3333, 1.0, 0.2284], ["N", 0.1667, 0.1667, 0.2284], ["N", 0.3333, 0.5, 0.2284], ["N", 0.5, 0.8333, 0.2284], ["N", 0.5, 0.3333, 0.2284], ["N", 0.6667, 0.6667, 0.2284], ["N", 0.8333, 1.0, 0.2284], ["N", 0.6667, 0.1667, 0.2284], ["N", 0.8333, 0.5, 0.2284], ["N", 0.0, 0.8333, 0.2284], ["N", 1.0, 0.3333, 0.2284], ["H", 0.3333, 1.0, 0.2496], ["H", 0.1667, 0.1667, 0.2496], ["H", 0.3333, 0.5, 0.2496], ["H", 0.5, 0.8333, 0.2496], ["H", 0.6667, 0.6667, 0.2496], ["H", 0.6667, 0.1667, 0.2496], ["H", 0.8333, 0.5, 0.2496], ["H", 0.0, 0.8333, 0.2496], ["H", 1.0, 0.3333, 0.2496], ["O", 0.2012, 0.8297, 0.6186], ["Si", 0.338, 0.8281, 0.6309], ["O", 0.0627, 0.6993, 0.7646], ["O", 0.6523, 0.5104, 0.9178], ["O", 0.0547, 0.308, 0.6885], ["O", 0.5678, 0.6144, 0.7854], ["O", 0.7795, 0.8254, 0.8149], ["O", 0.5254, 0.4374, 0.6726], ["O", 0.2168, 0.0993, 0.837], ["O", 0.3795, 0.7265, 0.6154], ["O", 0.6472, 0.2718, 0.6178], ["O", 0.6886, 0.5528, 0.8247], ["O", 0.9934, 0.8838, 0.7418], ["Si", 0.3891, 0.0974, 0.9423], ["O", 0.2607, 0.0609, 0.7357], ["Si", 0.6439, 0.6478, 0.9078], ["O", 0.4574, 0.3355, 0.8583], ["O", 0.4721, 0.9949, 0.6246], ["Si", 0.107, 0.0455, 0.7331], ["O", 0.4292, 0.4503, 0.6195], ["O", 0.4811, 0.2499, 0.9272], ["Sr", 0.2825, 0.3395, 0.9242], ["O", 0.9481, 0.9511, 0.8584], ["O", 0.1261, 0.3167, 0.9586], ["Si", 0.2848, 0.394, 0.6379], ["Si", 0.1589, 0.3179, 0.7627], ["Si", 0.5674, 0.3316, 0.683], ["O", 0.3282, 0.4041, 0.763], ["O", 0.31, 0.5262, 0.6565], ["O", 0.6897, 0.3713, 0.9625], ["O", 0.5686, 0.4078, 0.7596], ["Si", 0.8941, 0.8274, 0.9449], ["Si", 0.2466, 0.7201, 0.8301], ["O", 0.5024, 0.7104, 0.9721], ["Si", 0.2888, 0.248, 0.8542], ["O", 0.8686, 0.6915, 0.9621], ["O", 0.0842, 0.0828, 0.7017], ["Sr", 0.6093, 0.6518, 0.6491], ["O", 0.868, 0.6202, 0.7267], ["Si", 0.8356, 0.4671, 0.7158], ["O", 0.8296, 0.2489, 0.801], ["Si", 0.4722, 0.4478, 0.7784], ["O", 0.9831, 0.503, 0.6216], ["Si", 0.9393, 0.7262, 0.7531], ["O", 0.3267, 0.8583, 0.7467], ["O", 0.0993, 0.1556, 0.7539], ["Sr", 0.5091, 0.7905, 0.8713], ["Si", 0.1561, 0.6777, 0.9469], ["O", 0.287, 0.6482, 0.9426], ["Si", 0.1059, 0.4419, 0.7094], ["O", 0.2593, 0.5975, 0.8488], ["Si", 0.1463, 0.8668, 0.9091], ["O", 0.1552, 0.3513, 0.6172], ["O", 0.9235, 0.9553, 0.9649], ["Si", 0.3448, 0.0109, 0.7554], ["O", 0.0132, 0.3605, 0.8399], ["O", 0.505, 0.1385, 0.7598], ["O", 0.8312, 0.6793, 0.7791], ["O", 0.5133, 0.7465, 0.6813], ["Si", 0.4979, 0.1595, 0.6315], ["O", 0.2449, 0.5847, 0.7025], ["O", 0.122, 0.7112, 0.9157], ["O", 0.528, 0.1911, 0.6644], ["Si", 0.965, 0.2523, 0.8125], ["Si", 0.6255, 0.029, 0.9436], ["O", 0.1083, 0.3914, 0.7402], ["Si", 0.7168, 0.6743, 0.8017], ["O", 0.0905, 0.6887, 0.8312], ["O", 0.4957, 0.0516, 0.9585], ["O", 0.3652, 0.1594, 0.6187], ["O", 0.7462, 0.4175, 0.6869], ["O", 0.6403, 0.3027, 0.8292], ["Si", 0.0761, 0.179, 0.6767], ["O", 0.6425, 0.6748, 0.8762], ["O", 0.4878, 0.4413, 0.961], ["Sr", 0.8864, 0.4874, 0.8164], ["O", 0.3039, 0.9855, 0.9183], ["Si", 0.4549, 0.7147, 0.9409], ["O", 0.205, 0.8155, 0.9651], ["O", 0.513, 0.2638, 0.7135], ["O", 0.7261, 0.1477, 0.9238], ["O", 0.2193, 0.2543, 0.659], ["Sr", 0.5912, 0.0728, 0.8183], ["Si", 0.5824, 0.2885, 0.7435], ["Sr", 0.0028, 0.69, 0.6478], ["O", 0.198, 0.1608, 0.8827], ["O", 0.0304, 0.5354, 0.9603], ["O", 0.7545, 0.7825, 0.9262], ["Si", 0.5878, 0.3993, 0.9433], ["O", 0.1371, 0.8919, 0.8764], ["Si", 0.872, 0.023, 0.6287], ["O", 0.9793, 0.4769, 0.7061], ["Sr", 0.9576, 0.3362, 0.927], ["O", 0.0271, 0.8856, 0.9239], ["O", 0.7092, 0.9707, 0.8473], ["Sr", 0.8588, 0.3098, 0.6497], ["Si", 0.1601, 0.4333, 0.8581], ["O", 0.2955, 0.7665, 0.6624], ["O", 0.7505, 0.3503, 0.7395], ["O", 0.9999, 0.009, 0.6169], ["Si", 0.3528, 0.6623, 0.6765], ["O", 0.2433, 0.3582, 0.8455], ["O", 0.5326, 0.8739, 0.9284], ["Si", 0.1126, 0.0113, 0.8632], ["O", 0.2661, 0.9475, 0.7853], ["O", 0.3866, 0.8608, 0.839], ["Si", 0.5611, 0.3874, 0.831], ["O", 0.6957, 0.0121, 0.9722], ["O", 0.2939, 0.1209, 0.964], ["Si", 0.8392, 0.96, 0.8363], ["O", 0.1373, 0.4084, 0.8907], ["O", 0.9449, 0.1, 0.8189], ["O", 0.9251, 0.0796, 0.661], ["O", 0.7229, 0.8808, 0.6215], ["O", 0.1001, 0.3285, 0.792], ["O", 0.445, 0.3594, 0.8067], ["O", 0.2696, 0.7022, 0.7954], ["Si", 0.2259, 0.7865, 0.7748], ["O", 0.4835, 0.6205, 0.9188], ["O", 0.8157, 0.6629, 0.6224], ["O", 0.8476, 0.1477, 0.6165]]}, "definitions": "The barrier for holes is the channel's valence edge less the insulator's, and that for electrons is the insulator's conduction edge less the channel's. By our own rule, the glass's valence edge passes over one filled level for every 20 anions, which in oxides usually puts it 0.2 to 0.7 eV under the highest, and with nitrogen can put it further. Its conduction edge passes over up to as many empty levels that are spread over fewer than ten atoms.", "run_times": ["r²SCAN and HSE06 on the channel's crystal (4 atoms): 11 s on 16 vCPUs (Intel Xeon).", "melt, quench and vibrations of the glass with PET-MAD, 6 runs (112 atoms): 2,653 to 2,902 s each on 4 vCPUs (AMD EPYC).", "r²SCAN relaxation of the glass in the DFT code, 6 runs (112 atoms): 242 to 534 s each on 16 vCPUs (AMD EPYC, Intel Xeon).", "levels of the glass in the DFT code, once with HSE06 and twice with dielectric-dependent PBE0, 6 runs (112 atoms): 227 to 497 s each on 16 vCPUs (AMD EPYC, Intel Xeon).", "melt and quench of the insulator on the channel with PET-MAD, 10 runs (289 atoms): 871 to 1,677 s each on 16 vCPUs (AMD EPYC, Intel Xeon).", "r²SCAN relaxation of the stack in the DFT code, 10 runs (379 atoms): 331 to 816 s each on 16 vCPUs (AMD EPYC, Intel Xeon)."]}